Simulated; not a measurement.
{"formula": "La3Ni3Si2", "space_group": "Pnma", "property": "electric field gradients and quadrupole couplings", "method": {"name": "r²SCAN", "program": "our DFT code", "known_error": "In our tests on 74 crystals, 83 quadrupole couplings of various elements lay typically 10% from the measured ones, and within 25% four times in five, though small ones can be far off."}, "notes": ["The gradients are for atoms at rest. Vzz is the tensor's principal value of largest size. A coupling is the size of eQVzz/h, for the isotope's tabulated quadrupole moment Q (Stone, IAEA, INDC(NDS)-0833, 2021). A site's number counts its element's sites in the structure's order."], "caution": "Some of these results are doubtful; see the notes after them.", "structure": {"cell": {"a": 7.502, "b": 13.884, "c": 6.234}, "sites": [["La", "4c", 0.1075, 0.25, 0.1175], ["La", "8d", 0.0249, 0.6063, 0.3623], ["Ni", "4c", 0.2715, 0.25, 0.5408], ["Ni", "8d", 0.1193, 0.0401, 0.11], ["Si", "8d", 0.1787, 0.5845, 0.8682]], "relaxed_in": "r²SCAN", "starting_structure": "a calculated one from the Alexandria database"}, "values": {"sites": {"La1": {"Vzz_1e21_V_per_m2": 11.2, "asymmetry": 0.94, "Vzz_axis": "at 74° to its shortest bond (to Ni)", "isotope": "139La", "quadrupole_coupling_size_MHz": 55.9, "highest_NQR_line_MHz": 10.8}, "La2": {"Vzz_1e21_V_per_m2": 9.74, "asymmetry": 0.96, "Vzz_axis": "at 38° to its shortest bond (to Ni)", "isotope": "139La", "quadrupole_coupling_size_MHz": 48.5, "highest_NQR_line_MHz": 9.36}, "Ni1": {"Vzz_1e21_V_per_m2": 8.97, "asymmetry": 0.53, "isotope": "61Ni", "quadrupole_coupling_size_MHz": 35.1, "highest_NQR_line_MHz": 18.4}, "Ni2": {"Vzz_1e21_V_per_m2": 7.8, "asymmetry": 0.28, "isotope": "61Ni", "quadrupole_coupling_size_MHz": 30.5, "highest_NQR_line_MHz": 15.5}, "Si": {"Vzz_1e21_V_per_m2": -2.26, "asymmetry": 0.55}}}, "ground_state": {"method": "r²SCAN", "program": "our DFT code", "energy_above_hull_meV_per_atom": 0, "magnetic_order": "none"}, "notes_on_the_results": {"notes": ["The gradient at Ni1 and Ni2 is less sure than the known error says. In our repeats of gradients over 0.3 × 10²¹ V/m² that passed our other checks, our DFT code's and VASP's sizes differed by over a quarter at 17 of 48 sites of Ni and 12 of 44 of Ir, against 4% of all others.", "At Ni1, Ni2 and Si, a coarser mesh of k-points may change the gradient by up to a quarter, or by 0.04 × 10²¹ V/m² where it is small.", "Where the asymmetry is near 1, Vzz's sign and axis say little."]}, "run_times": {"this_property": ["Our DFT code, r²SCAN single point with electric field gradients, 2 runs (32 atoms): 34 s (168 k-points) and 54 s (80 k-points) on 16 vCPUs."]}}